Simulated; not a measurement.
{"formula": "BaPt2Si2", "space_group": "C2/c", "property": "electric field gradients and quadrupole couplings", "method": {"name": "r²SCAN", "program": "dft", "known_error": "These runs use's own PAW data, which differ from the ground state's."}, "notes": ["The gradients are for atoms at rest. Vzz is the tensor's principal value of largest size. A coupling is the size of eQVzz/h, for the isotope's tabulated quadrupole moment Q (Stone, IAEA, INDC(NDS)-0833, 2021).", "Spin–orbit coupling is left out, which can move the gradients at and beside Pt. In our tests it moved some heavy elements' by next to nothing, and Bi's in Bi₂Se₃ by over half.", "We haven't compared a gradient at Pt with measurement, so the known error doesn't cover it."], "caution": "Some of these results are doubtful; see the notes after them.", "structure": {"cell": {"a": 10.798, "b": 6.907, "c": 7.775, "beta": 131.99}, "sites": [["Ba", "4e", 0, 0.1188, 0.25], ["Pt", "8f", 0.1212, 0.3998, 0.7097], ["Si", "8f", 0.1771, 0.3422, 0.0653]], "relaxed_in": "r²SCAN", "starting_structure": "a guess, made by putting other elements into another crystal's structure, and relaxing or resizing it with learned potentials"}, "values": {"sites": {"Ba": {"Vzz_1e21_V_per_m2": -2.93, "asymmetry": 0.38, "isotope": "137Ba", "quadrupole_coupling_size_MHz": 16.7, "highest_NQR_line_MHz": 8.56}, "Pt": {"Vzz_1e21_V_per_m2": 21.3, "asymmetry": 0.88, "Vzz_axis": "at 64° to its shortest bond (to Si)"}, "Si": {"Vzz_1e21_V_per_m2": -3.85, "asymmetry": 0.74}}}, "ground_state": {"method": "r²SCAN", "program": "dft", "energy_above_hull_meV_per_atom": 0, "magnetic_order": "none"}, "notes_on_the_results": {"notes": ["By Löwdin's projections in the DFT code, Pt's d orbitals hold 8.97 electrons, and dxy + dx²−y² − (dxz + dyz)/2 − dz² is −0.17, with z along the axis of Vzz. These counts move charge from anions to cations, so they compare only between sites with like neighbours, and to about 0.03 electron. A positive imbalance makes Vzz more positive, but uneven p orbitals, which aren't counted, often outweigh it.", "The gradient at Pt is what is left of large parts that cancel.", "At Ba and Si, a coarser mesh of k-points may change the gradient by up to a quarter, or by 0.04 × 10²¹ V/m² where it is small.", "Where the asymmetry is near 1, Vzz's sign and axis say little."]}, "run_times": {"this_property": ["r²SCAN single point with electric field gradients (10 atoms, 1,872 k-points): 28 s on 16 vCPUs (Intel Xeon).", "r²SCAN single point with electric field gradients on a coarser k-mesh as a check (10 atoms, 864 k-points): 2.5 min on 4 vCPUs (Intel Xeon).", "r²SCAN single point (10 atoms, 420 k-points): 14 s on 16 vCPUs (AMD EPYC).", "Together these used 21 vCPU-minutes."]}}